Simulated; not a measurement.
{"formula": "Li3Sc3ZrSe8", "space_group": "R-3m", "property": "lattice thermal conductivity", "of": {"temperature_K": 600}, "method": {"name": "the phonons' Boltzmann equation with three-phonon, four-phonon and isotope scattering, and wave-like tunnelling between branches, on forces from r²SCAN", "program": "The DFT code, phono3py 4.13 and FourPhonon 1.3, with our own scripts for the force constants", "known_error": "In our tests near 300 K, some in PBEsol, crystals that were too anharmonic for this method or had imaginary modes came out at 0.3 to 4 times the measured value."}, "notes": ["The crystal is taken as perfectly ordered, and any mixing of its elements on one kind of site, as in a solid solution, would usually lower the conductivity, and greatly if their masses differ widely.", "An element's sites are numbered in the order in which the structure lists them.", "Wavevectors q are in the reciprocal axes of the conventional cell.", "The remaining notes are on the crystal's structure and ground state.", "The gap in r²SCAN is typically 20 to 30% too narrow, by our tests."], "caution": "Some of these results are doubtful; see the notes after them.", "values": {"conductivity_W_per_m_K": null}, "structure": {"cell": {"a": 7.703, "c": 19.308}, "sites": [["Li", "9d", 0.5, 0, 0.5], ["Sc", "9e", 0.5, 0, 0], ["Zr", "3a", 0, 0, 0], ["Se", "6c", 0, 0, 0.253], ["Se", "18h", 0.1662, 0.8338, 0.0799]], "relaxed_in": "r²SCAN", "starting_structure": "a calculated one from the Alexandria database"}, "ground_state": {"method": "r²SCAN", "program": "dft", "energy_above_hull_meV_per_atom": 4, "magnetic_order": "none"}, "notes_on_the_results": {"notes": ["The conductivity isn't settled, since at 600 K the calculated widths of its phonons are on average 28.7% of their frequencies, counting none as over 100%, and we trust this perturbation theory only up to 8%. Without four-phonon scattering, whose calculated rates are unsure once they are so high, the mean width would be 5.5%. The fitted force constants give no imaginary phonon.", "The solution itself came to 0.99 W/(m K), as a mean over directions. That and the figures below may be far off, and count as no values. In our tests, crystals that were too anharmonic mostly came out at 0.4 to 0.9 times their measured conductivities, but CuI at 4 times. The force constants were fitted to the forces in 84 randomly displaced supercells, with Born charges found by perturbation theory with r²SCAN.", "By direction, the solution came to 1.24 W/(m K) in the plane of a and b, and 0.49 along c.", "The heat capacity is 1.85 MJ/(m³ K). In displacements as large as classical thermal motion's, the cubic forces are 28% of the harmonic ones. The strongest bonds set that figure, which says little of a loosely held atom. Over all the modes, most of which carry little heat, the phonons' widths are on average 28.7% of their frequencies, and would be 5.5% without four-phonon scattering. Four-phonon collisions make 20% of the scattering of those that carry the heat.", "Half of the heat is carried by phonons below 54 cm⁻¹, and nine tenths below 129, in a spectrum that reaches 322. Half is carried by free paths of over 6.3 nm, in modes that hold 1.0% of the heat capacity. Half is carried by phonons that are faster than 2.4 km/s, and half by those that live longer than 3.0 ps. These medians follow whichever modes still carry the heat, so more scattering can raise them. Those figures are of the mean over directions. In the worst one, half of the heat is carried by modes that hold 0.32% of the heat capacity, and the carriers' velocities have a median component that way of 1.6 km/s, and their lifetimes a median of 3.5 ps. In the best, those are 0.65%, 2.0 km/s and 2.6 ps.", "By frequency, in steps of 25 cm⁻¹ from zero, the shares of the heat are 14, 33, 29, 7, 6, 3, 1, 0, 1 and 1%, with 5% above 250. By branch, counted from the lowest at each wavevector, the first 6 carry 12, 30, 32, 3, 2 and 2%, and the other 39 together 18%.", "These are the 8 modes with the largest shares of the heat on this mesh of 441 wavevectors, each with its number of equivalent wavevectors, its frequency, speed and lifetime, and their joint share: branch 3 at q = (1/7, 0, 0), ×6, 35 cm⁻¹, 4.8 km/s, 7.3 ps, 8.1%; branch 2 at q = (1/7, 0, 0), ×6, 21 cm⁻¹, 2.9 km/s, 10 ps, 4.3%; branch 2 at q = (0, 1/7, 1/3), ×6, 24 cm⁻¹, 2.6 km/s, 14 ps, 4.1%; branch 3 at q = (1/7, 0, 1/3), ×6, 38 cm⁻¹, 4.3 km/s, 4.7 ps, 3.5%; branch 3 at q = (1/7, 1/7, 1/3), ×12, 59 cm⁻¹, 3.9 km/s, 3.0 ps, 3.1%; branch 3 at q = (1/7, 1/7, 0), ×6, 58 cm⁻¹, 4.2 km/s, 4.0 ps, 2.5%; branch 2 at q = (0, 2/7, 1/3), ×6, 42 cm⁻¹, 2.5 km/s, 9.8 ps, 1.9%; branch 1 at q = (0, 1/7, 1/3), ×6, 23 cm⁻¹, 2.4 km/s, 7.5 ps, 1.8%. The modes nearest Γ also stand for the longer waves that the mesh misses, so their shares, and those of the lowest frequencies, depend on the mesh. The four-phonon rates are sampled at random, so the lifetime and share of a mode that is scattered mostly that way can be far off.", "It would be 21% higher without four-phonon scattering, the same with one isotope of each element, and the same by relaxation times. Tunnelling between modes gives 33% of it, or 0.33 W/(m K), which is left out of the shares of the heat above. Our own correction for the longest sound waves, which phono3py's mesh samples poorly, gives 8% of the conductivity. In grains of 100 nm, whose walls scatter every phonon, it is 0.91 W/(m K), or 92% as much. That includes 0.33 W/(m K) of tunnelling, which was calculated again with the walls' scattering added to the modes' widths. Of the heat in those grains, tunnelling aside, half is carried below 56 cm⁻¹ and nine tenths below 138, and the lowest three branches carry 71%. With tunnelling, the conductivity within such a grain is 1.14 W/(m K) along a, 1.14 along b and 0.46 along c. Tunnelling isn't calculated again for the mean values without four-phonon scattering and with one isotope of each element, but is held at 0.33 W/(m K).", "By the fitted force constants, the lowest optical mode at Γ is 71 cm⁻¹, with 45% of its kinetic energy on Zr, 42% on Se (29% on Se2 and 13% on Se1) and 12% on Sc; and the lowest mode of the waves that double the cell, at q = (0, 0, 3/2), is 34 cm⁻¹, moving the atoms mostly perpendicular to c, with 68% of its kinetic energy on Se (53% on Se2 and 14% on Se1), 16% on Zr and 16% on Sc. Under 40 cm⁻¹ the fit can be off by tens of cm⁻¹, and can hide a weak instability. A mode can be low because its atoms are heavy, so these shares needn't show which atom is held most loosely.", "At 600 K its phonons are strongly damped. Heat then also shifts their frequencies, which is left out, and can change the value by a third or more.", "A separate calculation of its harmonic spectrum, by frozen waves, found no imaginary mode at its own wavevectors."]}, "run_times": {"this_property": ["Drawing of randomly displaced supercells: 2 s on 4 vCPUs (AMD EPYC).", "r²SCAN single point, 88 runs: from 8 s (45 atoms, 9 k-points) to 64 s (75 atoms, 2×2×2 k-mesh) on 16 vCPUs, summing to 29 min.", "r²SCAN DFPT permittivity and Born charges with their ground state (15 atoms, 4×4×4 k-mesh, further k-points of its own for the field's response): 60 s on 16 vCPUs (AMD EPYC).", "phono3py and FourPhonon, phonon Boltzmann transport with three-phonon scattering and randomly sampled four-phonon processes, after a fit of force constants to given forces (15 atoms, 441 three-phonon q-points): 3.6 min on 16 vCPUs (AMD EPYC).", "Together these used 8.9 vCPU-hours."]}}